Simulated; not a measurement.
{"formula": "Se2S", "space_group": "C2", "property": "shifts of the vibrations at Γ with pressure", "method": {"name": "harmonic modes at Γ, from force constants by displacements in r²SCAN+rVV10, in cells with 2% less and more volume, with the shape and atoms relaxed", "program": "The DFT code, with our own scripts for the modes and their slopes", "known_error": "In our tests on 14 insulators without moments, half of 62 measured slopes, all under 10 cm⁻¹ per GPa, were met within 0.4, and nine in ten within 1.1."}, "notes": ["A Grüneisen parameter is −d ln ν/d ln V, and a slope is that times the frequency over the bulk modulus, both at zero pressure and 0 K.", "In our tests, two codes' Grüneisen parameters differed by up to 0.15 for lines above 170 cm⁻¹, and mostly by up to 0.4 for those from 90 to 150, and none under 90 was compared. For a line near 90 cm⁻¹ that pressure softens fast, they were −5.9 and −4.4.", "Polar modes are taken at their transverse frequencies.", "The cell's angles change too, so the axes' changes needn't add up to the volume's.", "The remaining notes are on the crystal's structure and ground state.", "The gap in r²SCAN+rVV10 is typically 20 to 30% too narrow, by our tests."], "values": {"highest_mode_slope_cm-1_per_GPa": -9.9, "highest_mode_gruneisen_parameter": -0.4, "least_gruneisen_parameter_of_modes_from_50_cm-1": -0.4, "modes": [{"frequency_cm-1": 113, "symmetry": "B", "allowed_in": "Raman and infrared", "gruneisen_parameter": 1.8, "slope_cm-1_per_GPa": 15.0, "kinetic_energy_and_motion": "Se 86%"}, {"frequency_cm-1": 164, "symmetry": "A", "allowed_in": "Raman and infrared", "gruneisen_parameter": 0.5, "slope_cm-1_per_GPa": 5.7, "kinetic_energy_and_motion": "Se 88%"}, {"frequency_cm-1": 189, "symmetry": "B", "allowed_in": "Raman and infrared", "gruneisen_parameter": 0.62, "slope_cm-1_per_GPa": 8.7, "kinetic_energy_and_motion": "S 72%, Se 28%"}, {"frequency_cm-1": 230, "symmetry": "A", "allowed_in": "Raman and infrared", "gruneisen_parameter": -0.19, "slope_cm-1_per_GPa": -3.3, "kinetic_energy_and_motion": "Se 100%; stretches Se–Se"}, {"frequency_cm-1": 329, "symmetry": "B", "allowed_in": "Raman and infrared", "gruneisen_parameter": -0.17, "slope_cm-1_per_GPa": -4.3, "kinetic_energy_and_motion": "S 81%, Se 19%; stretches Se–S"}, {"frequency_cm-1": 331, "symmetry": "A", "allowed_in": "Raman and infrared", "gruneisen_parameter": -0.4, "slope_cm-1_per_GPa": -9.9, "kinetic_energy_and_motion": "S 71%, Se 29%; stretches Se–S"}], "bulk_modulus_GPa": 13, "percent_change_of_axes_for_1_percent_of_volume": {"a": 0.48, "b": 0.59, "c": -0.06}}, "structure": {"cell": {"a": 7.288, "b": 4.448, "c": 4.824, "beta": 90.69}, "sites": [["Se", "4c", 0.1148, 0, 0.3256], ["S", "2a", 0, 0.6933, 0]], "relaxed_in": "r²SCAN+rVV10", "starting_structure": "a calculated one from the Alexandria database"}, "ground_state": {"method": "r²SCAN+rVV10", "program": "dft", "energy_above_hull_meV_per_atom": 35, "magnetic_order": "none"}, "notes_on_the_results": {"notes": ["A separate calculation of its harmonic spectrum, by frozen waves, found no imaginary mode at its own wavevectors."]}, "run_times": {"this_property": ["r²SCAN+rVV10 relaxation in a fixed cell, 9 runs (3 atoms, 486 k-points): from 7 s (1 step) to 12 s (5 steps) on 16 vCPUs (AMD EPYC), summing to 80 s.", "r²SCAN+rVV10 finite-difference Γ-point phonons with their ground state, 3 runs (3 atoms, 180 k-points): 17 to 42 s each on 16 vCPUs (Intel Xeon), summing to 89 s.", "Together these used 45 vCPU-minutes."]}}